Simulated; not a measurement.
{"formula": "CaZr2F11", "space_group": "Ibam", "property": "orbital make-up of the electronic states", "method": {"name": "r²SCAN, with Löwdin's projections of the states", "program": "our DFT code", "known_error": "In our tests on 61 crystals, our DFT code and VASP agreed within 0.05 eV on a centre and 1 point on a share nine times in ten, but another choice of orbitals often changes a share by 10 to 60% of itself, and typically moves a centre by 0.1 eV, or by 0.3 for an early metal's d and 0.7 for a metal's p."}, "notes": ["Our DFT code projects the states on free atoms' orbitals, made orthogonal by Löwdin's method, and our own script averages over energy, so counts and shares are approximate.", "A shell's centre is the mean energy of the middle 80% of its filled states, over all its element's atoms, and its marks are the means around their 10% and 90% points. Its count includes its share of the bonds, so a formally empty shell has one too.", "What a shell has below the lowest energy that is counted, as in the 2s bands of N, O and F, is left out, so its count can be short.", "Energies are from the Fermi level, and states are counted down to −12 eV. A shell may have gaps between its marks, so its centre is a mean and needn't be a level. Weight in a distant band can pull a mark far out, and the centre too.", "Densities of states are of both spins, and are converged to about 5%, except beside narrow peaks and in dips. Those at the Fermi level are averaged over about 0.1 eV, so beside a steep edge they take in its tail.", "Most metals' empty p shells aren't projected on, so their neighbours' counts and shares take in part of that weight.", "The empty d shell of Ca is projected on for the shares, and not for the counts.", "The d shell of Ca is wide enough to take in part of the neighbours' states, so its weight at the Fermi level can be too high.", "The remaining notes are on the crystal's structure and ground state.", "r²SCAN can give a metal moments that are too large, or that the real one lacks, and can choose the wrong order."], "caution": "The crystal's structure or ground state is in some doubt; see the notes after the results.", "values": {"filled_shells": {"Zr 4d": {"electrons_per_atom": 1.4, "centre_eV": -2.78, "lower_mark_eV": -3.8, "upper_mark_eV": -1.4}, "F 2p": {"electrons_per_atom": 5.5, "centre_eV": -1.5, "lower_mark_eV": -3.1, "upper_mark_eV": -0.4}}, "states_at_the_fermi_level_per_eV_per_atom": 0.72, "mean_states_per_eV_per_atom_in_ranges_from_the_fermi_level": {"−1.5 to 0 eV": 1.59, "−0.3 to 0 eV": 0.98, "0 to 0.3 eV": 0.23, "0 to 1.5 eV": 0.046}, "shares_at_the_fermi_level_percent": {"F 2p": 99}, "states_at_the_fermi_level_per_eV_per_atom_of_its_element": {"Ca 3d": 0.013, "Zr 4d": 0.013, "F 2p": 0.91}}, "structure": {"cell": {"a": 7.83, "b": 10.101, "c": 10.684}, "sites": [["Ca", "4a", 0, 0, 0.25], ["Zr", "8j", 0.137, 0.3197, 0], ["F", "4d", 0.5, 0, 0], ["F", "8j", 0.1268, 0.7172, 0], ["F", "16k", 0.1036, 0.182, 0.1365], ["F", "16k", 0.2347, 0.0788, 0.3676]], "relaxed_in": "r²SCAN", "starting_structure": "a calculated one from the Alexandria database"}, "ground_state": {"method": "r²SCAN", "program": "our DFT code", "energy_above_hull_meV_per_atom": 98, "magnetic_order": "ferromagnetic", "kind_of_order_is_decided_in_this_method": false}, "notes_on_the_results": {"notes": ["Within 1.5 eV of the Fermi level the density of states, per eV and atom and averaged over about 0.1 eV, is highest (2.36) at −0.60 eV. It stays above half of that from −1.08 to −0.23 eV. Within 1.5 eV of the Fermi level it is lowest (0.000) at the upper end of that range.", "The remaining notes are on the crystal's structure and ground state.", "The magnetic order is undecided, since a rougher run with opposed spins, which are slight within the atomic spheres, ended near or below parallel spins and wasn't followed up.", "The ground state's Fermi level lies about 0.1 eV below a gap of about 6.6 eV, with 2 holes between them for every 28 atoms. The crystal's carriers and moments are those of holes in its anions' p bands. A functional without exact exchange spreads such holes too far, and so can a hybrid on the same symmetric structure. A real crystal would probably trap them, on single anions or in bonds between two, and not be a magnetic metal."]}, "run_times": {"this_property": ["Our DFT code, r²SCAN single point with density of states, 2 runs (28 atoms, 6×6×6 k-mesh, 11×11×11 k-mesh for the density of states, spin-polarised): 2.0 to 3.7 min each on 16 vCPUs (AMD EPYC).", "Of these, the runs added for the analysis of the shells (methods run: r²SCAN) used 59 vCPU-minutes.", "Of these, the runs added for the analysis of the Fermi level (methods run: r²SCAN) used 33 vCPU-minutes.", "A calculation may also rest on runs that weren't added for it."]}}